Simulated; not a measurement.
{"formula": "Cr2XeF10", "space_group": "P-1", "property": "refractive index and optical absorption", "method": {"name": "r²SCAN+U+rVV10 by independent particles, moved to HSE06's gap, without excitons, local fields, phonons or spin–orbit coupling", "program": "dft", "known_error": "We have no test on magnets, and in our tests on 54 other crystals with direct gaps over 1.2 eV, it missed the refractive index measured below the gap by 3% on average."}, "notes": ["The onsets share the error of HSE06's gap. In our tests on 44 magnetic insulators of 3d metals, HSE06 missed the measured gap, mostly an edge of absorption, by 0.7 eV on average, and was usually too wide.", "Coordinates of k are in the reciprocal axes of the conventional cell.", "The remaining notes are on the crystal's structure and ground state.", "In our tests on five chlorides and bromides, the gap in r²SCAN with a U was up to 1.5 eV too narrow. We have tested no fluoride, whose gap may be several eV too narrow.", "r²SCAN+U+rVV10 can choose the wrong magnetic order, or give one to a crystal that really has none."], "caution": "Some of these results are doubtful; see the notes after them.", "structure": {"cell": {"a": 8.356, "b": 9.118, "c": 10.274, "alpha": 77.2, "beta": 81.11, "gamma": 87.84}, "sites": [["Cr", "2i", 0.0856, 0.3406, 0.2085], ["Cr", "2i", 0.1039, 0.7443, 0.0608], ["Cr", "2i", 0.2143, 0.2522, 0.5241], ["Cr", "2i", 0.2899, 0.0802, 0.8749], ["Xe", "2i", 0.2999, 0.8784, 0.4301], ["Xe", "2i", 0.4223, 0.4843, 0.7745], ["F", "2i", 0.0554, 0.6496, 0.926], ["F", "2i", 0.0611, 0.5635, 0.1845], ["F", "2i", 0.0674, 0.1275, 0.5109], ["F", "2i", 0.0895, 0.654, 0.6744], ["F", "2i", 0.0946, 0.3886, 0.5781], ["F", "2i", 0.1066, 0.1494, 0.2291], ["F", "2i", 0.1036, 0.8394, 0.1871], ["F", "2i", 0.1306, 0.2233, 0.9204], ["F", "2i", 0.1291, 0.9287, 0.9263], ["F", "2i", 0.2213, 0.3493, 0.3395], ["F", "2i", 0.2154, 0.1389, 0.7056], ["F", "2i", 0.2541, 0.3927, 0.0827], ["F", "2i", 0.262, 0.6787, 0.4023], ["F", "2i", 0.3068, 0.7059, 0.0277], ["F", "2i", 0.3375, 0.0457, 0.0348], ["F", "2i", 0.3617, 0.0925, 0.4596], ["F", "2i", 0.405, 0.3306, 0.5222], ["F", "2i", 0.4259, 0.9627, 0.806], ["F", "2i", 0.4099, 0.7003, 0.7382], ["F", "2i", 0.4452, 0.2393, 0.8161]], "relaxed_in": "r²SCAN+U+rVV10 (U = 1 eV on Cr)", "starting_structure": "a calculated one from the Materials Project"}, "values": {"refractive_index_at_long_wavelengths": 1.69, "electronic_permittivity": 2.84, "refractive_index_at_589_nm": 1.73, "refractive_index_at_589_nm_by_polarisation": {"at 35° from c": 1.64, "at 37° from a": 1.69, "at 9° from b": 1.84}, "birefringence_at_long_wavelengths": 0.194, "birefringence_at_589_nm": 0.197, "abbe_number": null, "onset_of_direct_absorption_at_1_per_μm_eV": 2.81, "onset_above_band_gap_eV": 0.16, "onset_of_direct_absorption_at_10_per_μm_eV": 5.05, "direct_absorption_at_589_nm_per_μm": 0, "efficiency_of_an_ideal_solar_cell_0.5_μm_thick_by_direct_absorption_percent": 5.0}, "ground_state": {"method": "r²SCAN+U+rVV10", "program": "dft", "energy_above_hull_meV_per_atom": 3, "magnetic_order": "ferrimagnetic", "kind_of_order_is_decided_in_this_method": false}, "notes_on_the_results": {"notes": ["Every transition is moved up by 1.77 eV, which makes the least direct gap 2.65 eV, as in HSE06. That is also its band gap.", "The transition across r²SCAN+U+rVV10's least direct gap, at the zone-boundary point k = (0, 0.5, 0), is forbidden or nearly so: its Kane energy 2|p|²/m is under 0.01 eV. No transition at that point up to 3.0 eV higher has a mean Kane energy of 1 eV.", "Some polarisation reaches 1 per μm at 2.79 eV, and each has done so by 3.49 eV. But they don't all reach it at once until 4.17 eV.", "Up to 10 eV, the mean ε₂, smoothed by 0.1 eV, has 5 peaks, of which the lowest in energy and the most prominent are 0.21 at 2.9 eV, 1.5 at 5.4 eV, 3.5 at 7.3 eV and 3.5 at 8.4 eV.", "The mean index rises by 0.0395 from 656 to 486 nm, for an Abbe number of 18.4, which doesn't count, since the crystal absorbs at or near those wavelengths.", "Sunlight (AM1.5G) offers 4.5 mA/cm² above the band gap of 2.65 eV, of which a film 500 nm thick on a mirror, with no reflection at its front, absorbs 2.3. With only the radiative loss of a perfect absorber with that gap, a film's efficiency would be 5.0%. That is as uncertain as the absorption near the edge.", "The shift exceeds the gap that it corrects, so the strength of the absorption near the edge is uncertain. Where that absorption is strong, the index is uncertain too, even at long wavelengths. In a magnet one shift for all transitions is crude, and those within an ion's own shell, which colour many such crystals, are missing. Local fields would lower the index and the absorption most for light polarised perpendicular to its layers. In our tests on four layered semiconductors, that index less the one within the layers was 0.2 to 0.6 too high, so a large birefringence may be half the real one, and a small one many times too small or of the wrong sign. If p, d or f levels of Xe form a band edge, spin–orbit coupling mixes them, which can brighten a weak or forbidden transition, though not one that parity forbids, and can shrink the spread between polarisations.", "The remaining notes are on the crystal's structure and ground state.", "The magnetic order is undecided, since the lowest states are too close to rank with confidence."]}, "run_times": {"this_property": ["HSE06 single point with band energies (52 atoms, 12 k-points, bands at 6 k-points, spin-polarised): 2.1 min on 32 vCPUs (Intel Xeon).", "r²SCAN+U+rVV10 single point with independent-particle optics (52 atoms, 48 k-points, 415 bands, k·p interpolation between the k-points, spin-polarised): 3.8 min on 16 vCPUs (AMD EPYC).", "r²SCAN+U+rVV10 single point with independent-particle optics (52 atoms, 48 k-points, 1 k-point for the optics, 107 empty bands, spin-polarised): 4.8 min on 16 vCPUs (AMD EPYC).", "Together these used 3.4 vCPU-hours."]}}